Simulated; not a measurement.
{"material": "amorphous La₀.₅Si₀.₅O₁.₅N₀.₁₇ on Si", "family": "amorphous insulators on silicon, germanium and other cubic channels", "design": {"channel": "Si", "host": "La", "guest": "Si", "share": 0.5, "nitrogen": 0.1}, "what": "one periodic stack of amorphous La₀.₅Si₀.₅O₁.₅N₀.₁₇ and Si(001), with two interfaces", "formula": "La21N9O76Si109", "method": "A stack is periodic, with two abrupt interfaces on Si(001), and has no native oxide, interlayer, hydrogen or fixed charge. The insulator has just enough extra anions to take the electrons of the faces' cut bonds. The insulator was melted and quenched between the faces by the learned potential PET-MAD, with every mass set to 25 u, under restraints that keep the channel whole, its back bonds free of anions, the anions apart and the film unpolarised. Then r²SCAN relaxed it for up to about eight steps at one k-point, with the channel's inner planes held, and lined up the two sides by the potentials at their atoms. The insulator's edges are medians over 6 cells of the glass alone, which PET-MAD quenched and r²SCAN relaxed. They are from PBE0 with 1/ε∞ of exact exchange, in one snapshot of PET-MAD's zero-point and 300 K vibrations. The channel's edges are HSE06's at r²SCAN's lattice, with the valence edge raised as spin–orbit coupling raises r²SCAN's. The code is our DFT code, but for the channel's lattice and spin–orbit shift and the glass's ε∞, which are VASP's.", "check_against_measurements": {"summary": "This method failed its check, against internal photoemission from one group on 12 channels and photoemission from seven groups on silicon. Between channels, a change in the insulator's conduction edge over the channel's valence edge was 0.68 eV off (root mean square), where 0.5 was allowed and predicting no change gives 0.70. A change of insulator was 0.69 eV off for electrons, against 0.64, and 0.87 for holes, against 0.92. Without silica, both were about twice as far off as predicting no change. Against internal photoemission, the conduction edges of insulators other than silica lay 0.5 eV too low on silicon, on average, and 0.5 eV too high on germanium. Barriers for holes were 0.7 eV too high on average, and Al₂O₃'s and HfO₂'s on silicon 0.9 to 2.3 eV too high. Nine of the alloy channels weren't compared, SiGe among them. The channel's gap, which the barrier for electrons subtracts, is unchecked, as are the density, the permittivity and the bonds.", "properties": {}}, "caveats": ["The potential feels no long-range field, and it sets where the ions near the interface end up, and so the interface's dipole. Melting eight pairs again in r²SCAN moved their mean barriers by up to 0.7 eV, and the standard errors leave that out.", "A stack has a gap if r²SCAN gives it over 0.3 eV at its one k-point. The others are averaged in, and the mean is unsound if they are the majority.", "By our own rule, a cell is partly crystallised if its cations' strongest Bragg peak is over half a perfect crystal's. Glassy ones have 0.15 to 0.4 of it, and some lie between.", "The hybrid's gaps of these glasses can miss those of real films by about 2 eV either way. Silica's is 9.9 eV against a measured 8.9 (Afanas'ev and Stesmans, 2000)."], "against_photoemission": "This very pair wasn't compared. In the check's AlLaO₃ on Si, the insulator's conduction edge over the channel's valence edge is within 0.1 eV of one group's measured value, and the barrier for holes is 0.36 eV above what follows from that group's gap of the insulator. In the check's Si₀.₆Hf₀.₄O₂ on Si, the insulator's conduction edge over the channel's valence edge is 0.28 eV above one group's measured value, and the barrier for holes is 1.22 eV above one group's measured value. In the check's LaLuO₃ on Si, the insulator's conduction edge over the channel's valence edge is 0.12 eV below one group's measured value, and the barrier for holes is 0.21 eV above what follows from that group's gap of the insulator. In the check's LaScO₃ on Si, the insulator's conduction edge over the channel's valence edge is 0.18 eV below one group's measured value, and the barrier for holes is within 0.1 eV of what follows from that group's gap of the insulator. In the check's SiO₂ on Si, the insulator's conduction edge over the channel's valence edge is 0.11 eV below the median of 3 series of measurements (whose values span 0.2 eV), and the barrier for holes is 1.13 eV above the median of 5 series of measurements (whose values span 0.5 eV). Nitrogen moves the valence edge, and this design may miss by another amount.", "this_stack": {"electron_barrier_ev": 1.772, "hole_barrier_ev": 2.82, "r2scan_gap_at_one_k_point_ev": 1.258}, "mean_of_all_stacks": {"electron_barrier_ev": 2.485, "hole_barrier_ev": 2.115, "percent_with_a_gap": 70.0}, "partly_crystallised": false, "strongest_bragg_peak_of_the_cations": 0.187, "mean_atom_of_the_channel_faces": {"bonds_to_insulator_anions": 2.0, "bonds_to_insulator_cations": 0.0, "bonds_along_the_face": 0.0, "share_with_under_four_bonds": 0.0}, "largest_force_left_ev_angstrom": 0.055, "quench_ps": 13.8, "structure_from_learned_potential": {"lattice_angstrom": [[10.88, 0.0, 0.0], [0.0, 10.88, 0.0], [0.0, 0.0, 31.286]], "sites_fractional": [["Si", 0.0374, 0.0274, 0.4407], ["Si", 0.2342, 0.2425, 0.4304], ["Si", 0.9785, 0.4849, 0.4293], ["Si", 0.27, 0.7708, 0.433], ["Si", 0.4775, 0.9737, 0.4329], ["Si", 0.7769, 0.2757, 0.4396], ["Si", 0.5206, 0.5291, 0.4334], ["Si", 0.7301, 0.7306, 0.4339], ["Si", 0.1228, 0.3778, 0.3881], ["Si", 0.378, 0.1263, 0.3918], ["Si", 0.1238, 0.879, 0.3934], ["Si", 0.3764, 0.6287, 0.39], ["Si", 0.6277, 0.3747, 0.3948], ["Si", 0.879, 0.1248, 0.3971], ["Si", 0.6242, 0.8728, 0.3907], ["Si", 0.8697, 0.6274, 0.3893], ["Si", 0.9969, 0.2462, 0.348], ["Si", 0.2506, 0.0011, 0.3482], ["Si", 0.0006, 0.7527, 0.3487], ["Si", 0.2513, 0.5024, 0.3473], ["Si", 0.5034, 0.2519, 0.3493], ["Si", 0.7532, 0.0026, 0.3504], ["Si", 0.5008, 0.7517, 0.3463], ["Si", 0.7471, 0.4979, 0.3475], ["Si", 0.125, 0.125, 0.3043], ["Si", 0.375, 0.375, 0.3043], ["Si", 0.125, 0.625, 0.3043], ["Si", 0.375, 0.875, 0.3043], ["Si", 0.625, 0.125, 0.3043], ["Si", 0.875, 0.375, 0.3043], ["Si", 0.625, 0.625, 0.3043], ["Si", 0.875, 0.875, 0.3043], ["Si", 0.0, 0.0, 0.2608], ["Si", 0.25, 0.25, 0.2608], ["Si", 0.0, 0.5, 0.2608], ["Si", 0.25, 0.75, 0.2608], ["Si", 0.5, 0.0, 0.2608], ["Si", 0.75, 0.25, 0.2608], ["Si", 0.5, 0.5, 0.2608], ["Si", 0.75, 0.75, 0.2608], ["Si", 0.125, 0.375, 0.2173], ["Si", 0.375, 0.125, 0.2173], ["Si", 0.125, 0.875, 0.2173], ["Si", 0.375, 0.625, 0.2173], ["Si", 0.625, 0.375, 0.2173], ["Si", 0.875, 0.125, 0.2173], ["Si", 0.625, 0.875, 0.2173], ["Si", 0.875, 0.625, 0.2173], ["Si", 0.0, 0.25, 0.1739], ["Si", 0.25, 0.0, 0.1739], ["Si", 0.0, 0.75, 0.1739], ["Si", 0.25, 0.5, 0.1739], ["Si", 0.5, 0.25, 0.1739], ["Si", 0.75, 0.0, 0.1739], ["Si", 0.5, 0.75, 0.1739], ["Si", 0.75, 0.5, 0.1739], ["Si", 0.125, 0.125, 0.1304], ["Si", 0.375, 0.375, 0.1304], ["Si", 0.125, 0.625, 0.1304], ["Si", 0.375, 0.875, 0.1304], ["Si", 0.625, 0.125, 0.1304], ["Si", 0.875, 0.375, 0.1304], ["Si", 0.625, 0.625, 0.1304], ["Si", 0.875, 0.875, 0.1304], ["Si", 0.002, 1.0, 0.0849], ["Si", 0.2505, 0.2494, 0.0882], ["Si", 0.0006, 0.495, 0.0874], ["Si", 0.2536, 0.7534, 0.0852], ["Si", 0.4994, 0.9971, 0.0876], ["Si", 0.7538, 0.2521, 0.0854], ["Si", 0.503, 0.4988, 0.086], ["Si", 0.7524, 0.7489, 0.0877], ["Si", 0.1284, 0.3715, 0.0441], ["Si", 0.3749, 0.1254, 0.0456], ["Si", 0.1331, 0.8814, 0.0397], ["Si", 0.3876, 0.6324, 0.0424], ["Si", 0.6307, 0.3781, 0.0408], ["Si", 0.8846, 0.1333, 0.0405], ["Si", 0.6292, 0.8755, 0.0449], ["Si", 0.8796, 0.6242, 0.0453], ["Si", 0.0295, 0.2359, 0.9937], ["Si", 0.2443, 0.027, 0.996], ["Si", 0.0284, 0.7251, 0.0032], ["Si", 0.2406, 0.5192, 0.0064], ["Si", 0.5174, 0.2287, 0.0032], ["Si", 0.7338, 0.0228, 0.0041], ["Si", 0.5326, 0.7373, 0.9969], ["Si", 0.7422, 0.5219, 0.9981], ["O", 0.6959, 0.8573, 0.8801], ["N", 0.1618, 0.9826, 0.5693], ["O", 0.2833, 0.3152, 0.473], ["O", 0.2225, 0.7173, 0.4809], ["La", 0.783, 0.8175, 0.545], ["O", 0.7694, 0.9667, 0.9581], ["N", 0.4112, 0.8034, 0.7657], ["O", 0.9077, 0.9853, 0.5612], ["La", 0.3423, 0.8155, 0.8388], ["O", 0.539, 0.0175, 0.4778], ["O", 0.9569, 0.7469, 0.9579], ["O", 0.525, 0.2366, 0.676], ["O", 0.637, 0.6279, 0.9853], ["O", 0.0694, 0.6795, 0.5432], ["La", 0.8093, 0.2931, 0.8897], ["Si", 0.1051, 0.7026, 0.8616], ["Si", 0.8939, 0.5567, 0.8411], ["Si", 0.4261, 0.5386, 0.6396], ["La", 0.7873, 0.1886, 0.5539], ["La", 0.4391, 0.5985, 0.7435], ["Si", 0.6983, 0.1696, 0.7889], ["O", 0.3461, 0.9403, 0.6208], ["La", 0.5648, 0.003, 0.9198], ["O", 0.8817, 0.3837, 0.4476], ["Si", 0.0366, 0.0314, 0.5399], ["O", 0.0107, 0.5464, 0.6114], ["O", 0.4175, 0.2392, 0.8054], ["N", 0.0391, 0.0537, 0.7824], ["O", 0.983, 0.0785, 0.8724], ["O", 0.4023, 0.0108, 0.5453], ["Si", 0.8558, 0.5793, 0.7433], ["O", 0.71, 0.6041, 0.7301], ["O", 0.9332, 0.6941, 0.7185], ["La", 0.3422, 0.7641, 0.5606], ["N", 0.3106, 0.0269, 0.7824], ["Si", 0.3437, 0.4178, 0.503], ["O", 0.7418, 0.2078, 0.6395], ["O", 0.2939, 0.3141, 0.8955], ["O", 0.7547, 0.1874, 0.7414], ["La", 0.6139, 0.6232, 0.9022], ["O", 0.2882, 0.4432, 0.9639], ["O", 0.6603, 0.0115, 0.55], ["La", 0.083, 0.2793, 0.6057], ["O", 0.5212, 0.8004, 0.662], ["O", 0.3964, 0.9855, 0.7006], ["La", 0.3314, 0.3052, 0.7019], ["O", 0.4858, 0.4671, 0.9137], ["O", 0.1279, 0.3539, 0.6741], ["N", 0.9542, 0.6742, 0.8707], ["O", 0.617, 0.1184, 0.9899], ["O", 0.182, 0.7221, 0.6165], ["O", 0.8681, 0.6267, 0.794], ["Si", 0.9365, 0.0559, 0.8234], ["Si", 0.5099, 0.3554, 0.796], ["O", 0.4462, 0.4956, 0.4778], ["Si", 0.18, 0.1221, 0.7856], ["O", 0.133, 0.1275, 0.9789], ["O", 0.5491, 0.2282, 0.5923], ["O", 0.6719, 0.1645, 0.8978], ["La", 0.1074, 0.545, 0.6984], ["La", 0.201, 0.1181, 0.898], ["O", 0.9912, 0.442, 0.8435], ["O", 0.0309, 0.1198, 0.6538], ["O", 0.39, 0.3969, 0.6249], ["N", 0.1312, 0.6155, 0.9886], ["La", 0.1002, 0.9279, 0.6447], ["Si", 0.4623, 0.9337, 0.6575], ["O", 0.537, 0.8192, 0.5336], ["O", 0.3125, 0.0019, 0.9506], ["La", 0.696, 0.3685, 0.6998], ["O", 0.4087, 0.0341, 0.8591], ["Si", 0.3301, 0.9149, 0.7418], ["O", 0.8038, 0.4953, 0.6503], ["La", 0.2221, 0.4274, 0.8279], ["La", 0.0274, 0.8241, 0.772], ["O", 0.4344, 0.6218, 0.5978], ["La", 0.6628, 0.8405, 0.8092], ["Si", 0.3837, 0.3759, 0.9313], ["O", 0.7346, 0.2272, 0.4853], ["O", 0.4489, 0.4765, 0.8154], ["Si", 0.052, 0.6851, 0.5962], ["O", 0.648, 0.3054, 0.8075], ["O", 0.5698, 0.0235, 0.6398], ["O", 0.7953, 0.4807, 0.9516], ["O", 0.2366, 0.5125, 0.5217], ["O", 0.1914, 0.8763, 0.7224], ["O", 0.7851, 0.6196, 0.5824], ["O", 0.1837, 0.204, 0.8287], ["La", 0.0202, 0.5256, 0.9332], ["O", 0.8803, 0.3763, 0.5791], ["O", 0.1377, 0.1381, 0.4463], ["Si", 0.5372, 0.9675, 0.5267], ["O", 0.0201, 0.1801, 0.5422], ["O", 0.6261, 0.6274, 0.4484], ["O", 0.523, 0.723, 0.8435], ["O", 0.1531, 0.6954, 0.8107], ["O", 0.3712, 0.8734, 0.4483], ["O", 0.0401, 0.552, 0.4715], ["Si", 0.4411, 0.0895, 0.8109], ["Si", 0.1362, 0.6115, 0.5031], ["N", 0.5894, 0.0578, 0.7965], ["N", 0.9173, 0.4424, 0.7315], ["O", 0.511, 0.3808, 0.7444], ["O", 0.506, 0.7887, 0.9493], ["O", 0.7642, 0.5091, 0.8603], ["O", 0.8246, 0.157, 0.8188], ["O", 0.3252, 0.5609, 0.677], ["O", 0.8748, 0.9177, 0.8185], ["O", 0.1352, 0.8464, 0.8735], ["O", 0.7948, 0.7889, 0.4752], ["La", 0.7048, 0.6871, 0.6575], ["O", 0.2512, 0.4792, 0.7525], ["Si", 0.5998, 0.1701, 0.6386], ["Si", 0.2999, 0.0446, 0.5817], ["Si", 0.4118, 0.289, 0.5892], ["O", 0.9529, 0.7851, 0.6128], ["O", 0.9891, 0.2948, 0.9478], ["O", 0.4518, 0.2617, 0.9573], ["Si", 0.8605, 0.5045, 0.6027], ["La", 0.8978, 0.8807, 0.9049], ["O", 0.0267, 0.9782, 0.4901], ["La", 0.9791, 0.2257, 0.7192], ["N", 0.2982, 0.1891, 0.5991], ["O", 0.4076, 0.3543, 0.543], ["O", 0.1838, 0.2109, 0.7438], ["O", 0.1899, 0.5963, 0.8833], ["O", 0.5548, 0.535, 0.6664]]}, "structure_after_r2scan": {"lattice_angstrom": [[10.88, 0.0, 0.0], [0.0, 10.88, 0.0], [0.0, 0.0, 31.286]], "sites_fractional": [["Si", 0.0363, 0.0244, 0.4393], ["Si", 0.2312, 0.2384, 0.4296], ["Si", 0.9763, 0.4787, 0.4289], ["Si", 0.2696, 0.7686, 0.432], ["Si", 0.4762, 0.9702, 0.4328], ["Si", 0.775, 0.2716, 0.4392], ["Si", 0.5214, 0.5271, 0.4329], ["Si", 0.7294, 0.7276, 0.4328], ["Si", 0.1215, 0.3746, 0.3876], ["Si", 0.3779, 0.1244, 0.3921], ["Si", 0.1231, 0.8765, 0.3927], ["Si", 0.3762, 0.6258, 0.3899], ["Si", 0.6271, 0.3724, 0.3948], ["Si", 0.8775, 0.1223, 0.397], ["Si", 0.6233, 0.8714, 0.3906], ["Si", 0.8703, 0.6243, 0.3892], ["Si", 0.995, 0.244, 0.3476], ["Si", 0.2504, 0.0, 0.348], ["Si", 0.9995, 0.7506, 0.3482], ["Si", 0.2501, 0.5007, 0.347], ["Si", 0.5023, 0.2508, 0.349], ["Si", 0.7521, 0.0012, 0.3498], ["Si", 0.4999, 0.7505, 0.3461], ["Si", 0.7464, 0.4963, 0.3473], ["Si", 0.125, 0.125, 0.3043], ["Si", 0.375, 0.375, 0.3043], ["Si", 0.125, 0.625, 0.3043], ["Si", 0.375, 0.875, 0.3043], ["Si", 0.625, 0.125, 0.3043], ["Si", 0.875, 0.375, 0.3043], ["Si", 0.625, 0.625, 0.3043], ["Si", 0.875, 0.875, 0.3043], ["Si", 0.0, 0.0, 0.2608], ["Si", 0.25, 0.25, 0.2608], ["Si", 0.0, 0.5, 0.2608], ["Si", 0.25, 0.75, 0.2608], ["Si", 0.5, 0.0, 0.2608], ["Si", 0.75, 0.25, 0.2608], ["Si", 0.5, 0.5, 0.2608], ["Si", 0.75, 0.75, 0.2608], ["Si", 0.125, 0.375, 0.2173], ["Si", 0.375, 0.125, 0.2173], ["Si", 0.125, 0.875, 0.2173], ["Si", 0.375, 0.625, 0.2173], ["Si", 0.625, 0.375, 0.2173], ["Si", 0.875, 0.125, 0.2173], ["Si", 0.625, 0.875, 0.2173], ["Si", 0.875, 0.625, 0.2173], ["Si", 0.0, 0.25, 0.1739], ["Si", 0.25, 0.0, 0.1739], ["Si", 0.0, 0.75, 0.1739], ["Si", 0.25, 0.5, 0.1739], ["Si", 0.5, 0.25, 0.1739], ["Si", 0.75, 0.0, 0.1739], ["Si", 0.5, 0.75, 0.1739], ["Si", 0.75, 0.5, 0.1739], ["Si", 0.125, 0.125, 0.1304], ["Si", 0.375, 0.375, 0.1304], ["Si", 0.125, 0.625, 0.1304], ["Si", 0.375, 0.875, 0.1304], ["Si", 0.625, 0.125, 0.1304], ["Si", 0.875, 0.375, 0.1304], ["Si", 0.625, 0.625, 0.1304], ["Si", 0.875, 0.875, 0.1304], ["Si", 0.0009, 0.0015, 0.0847], ["Si", 0.2483, 0.2503, 0.0884], ["Si", 0.9989, 0.4967, 0.0876], ["Si", 0.252, 0.7542, 0.0853], ["Si", 0.4987, 0.9977, 0.0878], ["Si", 0.7517, 0.2532, 0.0856], ["Si", 0.501, 0.5006, 0.0863], ["Si", 0.7507, 0.75, 0.0879], ["Si", 0.1266, 0.3735, 0.0444], ["Si", 0.3726, 0.1256, 0.0463], ["Si", 0.1306, 0.882, 0.0394], ["Si", 0.3852, 0.633, 0.0424], ["Si", 0.6278, 0.3797, 0.0412], ["Si", 0.8813, 0.135, 0.0404], ["Si", 0.6285, 0.8773, 0.045], ["Si", 0.8767, 0.6257, 0.0456], ["Si", 0.0271, 0.2384, 0.9945], ["Si", 0.2424, 0.0289, 0.9966], ["Si", 0.0229, 0.7264, 0.0033], ["Si", 0.2364, 0.5213, 0.0063], ["Si", 0.5117, 0.2316, 0.0041], ["Si", 0.7291, 0.0264, 0.0037], ["Si", 0.5315, 0.7378, 0.9981], ["Si", 0.74, 0.5221, 0.9986], ["O", 0.684, 0.8573, 0.8807], ["N", 0.159, 0.9703, 0.5668], ["O", 0.2799, 0.313, 0.4718], ["O", 0.2193, 0.7127, 0.4794], ["La", 0.7807, 0.8073, 0.5434], ["O", 0.764, 0.9738, 0.9571], ["N", 0.3891, 0.8014, 0.7645], ["O", 0.9065, 0.9751, 0.5606], ["La", 0.324, 0.8171, 0.8374], ["O", 0.5386, 0.0113, 0.4779], ["O", 0.9518, 0.7486, 0.9579], ["O", 0.5131, 0.2267, 0.6748], ["O", 0.6355, 0.6287, 0.9855], ["O", 0.0709, 0.6715, 0.5424], ["La", 0.797, 0.2931, 0.8907], ["Si", 0.0879, 0.7011, 0.8597], ["Si", 0.8792, 0.5524, 0.841], ["Si", 0.4156, 0.5291, 0.6371], ["La", 0.7821, 0.1768, 0.5531], ["La", 0.4251, 0.6007, 0.7406], ["Si", 0.6853, 0.1697, 0.7877], ["O", 0.3379, 0.9306, 0.62], ["La", 0.5519, 0.0047, 0.9201], ["O", 0.8794, 0.3795, 0.448], ["Si", 0.0337, 0.0223, 0.5383], ["O", 0.0009, 0.5357, 0.6088], ["O", 0.4036, 0.241, 0.8052], ["N", 0.0237, 0.0569, 0.7815], ["O", 0.9696, 0.0783, 0.8719], ["O", 0.3996, 0.0035, 0.5448], ["Si", 0.8428, 0.5733, 0.7419], ["O", 0.6974, 0.5942, 0.7277], ["O", 0.9177, 0.6906, 0.7176], ["La", 0.3337, 0.7563, 0.5584], ["N", 0.296, 0.0291, 0.7812], ["Si", 0.3447, 0.4126, 0.5017], ["O", 0.7329, 0.1959, 0.6404], ["O", 0.2848, 0.3161, 0.8956], ["O", 0.7459, 0.1827, 0.7405], ["La", 0.602, 0.6269, 0.9019], ["O", 0.2791, 0.4483, 0.9627], ["O", 0.6565, 0.9985, 0.5505], ["La", 0.0797, 0.2773, 0.6024], ["O", 0.5073, 0.7916, 0.6655], ["O", 0.3822, 0.9838, 0.6995], ["La", 0.3197, 0.2984, 0.6991], ["O", 0.4788, 0.4675, 0.9137], ["O", 0.1179, 0.3506, 0.6716], ["N", 0.9385, 0.6709, 0.8701], ["O", 0.6109, 0.1212, 0.9904], ["O", 0.1722, 0.7115, 0.6175], ["O", 0.8533, 0.617, 0.7929], ["Si", 0.922, 0.0579, 0.8228], ["Si", 0.495, 0.3564, 0.7933], ["O", 0.4489, 0.4896, 0.4774], ["Si", 0.1653, 0.1239, 0.7849], ["O", 0.1303, 0.1293, 0.9812], ["O", 0.5428, 0.2167, 0.5916], ["O", 0.655, 0.1686, 0.8972], ["La", 0.0956, 0.5426, 0.6961], ["La", 0.1862, 0.126, 0.8987], ["O", 0.9769, 0.438, 0.8443], ["O", 0.0248, 0.1177, 0.6508], ["O", 0.3794, 0.3882, 0.6219], ["N", 0.1246, 0.6158, 0.9896], ["La", 0.0864, 0.9232, 0.6414], ["Si", 0.4502, 0.9251, 0.6577], ["O", 0.5294, 0.8094, 0.5326], ["O", 0.3063, 0.0071, 0.9501], ["La", 0.6816, 0.3618, 0.6986], ["O", 0.3957, 0.0329, 0.8579], ["Si", 0.3116, 0.9162, 0.7406], ["O", 0.7916, 0.4859, 0.6478], ["La", 0.2087, 0.4279, 0.8251], ["La", 0.0091, 0.825, 0.7698], ["O", 0.4274, 0.6163, 0.5965], ["La", 0.6472, 0.8454, 0.8104], ["Si", 0.3753, 0.3776, 0.9312], ["O", 0.732, 0.2223, 0.485], ["O", 0.4357, 0.479, 0.8124], ["Si", 0.0453, 0.6746, 0.5949], ["O", 0.6345, 0.308, 0.8033], ["O", 0.5604, 0.012, 0.64], ["O", 0.7943, 0.4772, 0.9527], ["O", 0.2391, 0.509, 0.5207], ["O", 0.1724, 0.8812, 0.7211], ["O", 0.7758, 0.6081, 0.5793], ["O", 0.1696, 0.2046, 0.8285], ["La", 0.0172, 0.5245, 0.9331], ["O", 0.8711, 0.3645, 0.5779], ["O", 0.136, 0.135, 0.4472], ["Si", 0.5334, 0.9577, 0.5263], ["O", 0.0157, 0.1708, 0.5414], ["O", 0.6257, 0.6257, 0.4485], ["O", 0.5061, 0.7283, 0.8451], ["O", 0.1323, 0.6971, 0.8085], ["O", 0.3694, 0.8708, 0.4486], ["O", 0.0384, 0.5426, 0.4716], ["Si", 0.4265, 0.0904, 0.8099], ["Si", 0.1361, 0.605, 0.5016], ["N", 0.5751, 0.0594, 0.7957], ["N", 0.9059, 0.437, 0.7293], ["O", 0.4919, 0.3781, 0.7415], ["O", 0.5012, 0.7901, 0.9509], ["O", 0.7499, 0.5057, 0.8611], ["O", 0.808, 0.1575, 0.8193], ["O", 0.3145, 0.5501, 0.6745], ["O", 0.8602, 0.9192, 0.8176], ["O", 0.1195, 0.8433, 0.8732], ["O", 0.7952, 0.7856, 0.4741], ["La", 0.6905, 0.6759, 0.6548], ["O", 0.234, 0.4847, 0.7511], ["Si", 0.5912, 0.1585, 0.6383], ["Si", 0.2947, 0.0348, 0.5805], ["Si", 0.4059, 0.2778, 0.5873], ["O", 0.9434, 0.7731, 0.6103], ["O", 0.9902, 0.2925, 0.9472], ["O", 0.4416, 0.2657, 0.959], ["Si", 0.8502, 0.4942, 0.6005], ["La", 0.8876, 0.8792, 0.9042], ["O", 0.0222, 0.9717, 0.4883], ["La", 0.968, 0.2249, 0.7163], ["N", 0.2915, 0.1795, 0.5979], ["O", 0.4061, 0.3435, 0.5412], ["O", 0.1708, 0.216, 0.7439], ["O", 0.177, 0.5957, 0.8802], ["O", 0.5438, 0.5237, 0.664]]}, "definitions": "The barrier for holes is the channel's valence edge less the insulator's, and that for electrons is the insulator's conduction edge less the channel's. By our own rule, the glass's valence edge passes over one filled level for every 20 anions, which in oxides usually puts it 0.2 to 0.7 eV under the highest, and with nitrogen can put it further. Its conduction edge passes over up to as many empty levels that are spread over fewer than ten atoms.", "run_times": ["r²SCAN and HSE06 on the channel's crystal in our DFT code (8 atoms): 26 s on 16 vCPUs (Intel Xeon).", "melt, quench and vibrations of the glass with PET-MAD, 6 runs (101 atoms): 1,865 to 2,825 s each on 4 vCPUs (AMD EPYC).", "r²SCAN relaxation of the glass in our DFT code, 6 runs (101 atoms): 283 to 578 s each on 16 vCPUs (AMD EPYC, Intel Xeon).", "levels of the glass in our DFT code, once with HSE06 and twice with dielectric-dependent PBE0, 6 runs (101 atoms): 199 to 437 s each on 16 vCPUs (AMD EPYC, Intel Xeon).", "melt and quench of the insulator on the channel with PET-MAD, 10 runs (215 atoms): 561 to 1,284 s each on 16 vCPUs (AMD EPYC, Intel Xeon).", "r²SCAN relaxation of the stack in our DFT code, 10 runs (215 atoms): 144 to 646 s each on 16 vCPUs (AMD EPYC, Intel Xeon)."]}